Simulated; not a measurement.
{"subject": "Segregation of O to the coincidence interface of Ru(0001) with N-terminated WC-type TaN(0001)", "series": ["Guests at the coincidence interface of Ru(0001) with N-terminated WC-type TaN(0001), in which the guest changes", "O at the interfaces of Ru (hcp), in which the other material or the faces that meet changes"], "method": "Plane-wave PAW r²SCAN, at a cutoff of 540 eV, with no spin–orbit coupling, zero-point energy or entropy. The periodic cell has 187 sites and one guest for every 1.01 nm² of the interface, 10.8 Å from its images. Its size is fixed, and its second interface, whose atoms are held, is 12.3 Å away across the Ru. The learned potential PET-MAD proposed forms at the interface from 72 starts. r²SCAN relaxed 7 of those forms, mostly the likeliest to be lowest. The perfect crystal, in a cell of 96 sites, was searched likewise. The starts had the guest both on sites and in holes, and an atom that it replaces goes to the perfect crystal. A guest beside a vacancy wasn't tried, and a large one may lie lower there. Nor was it tried on the sites of the TaN or inside that, where it may lie lower. Relaxations ran to 0.015 eV/Å, looser than the program's default, on 4 k-points with a Gaussian smearing of 0.25 eV. Each energy is a single point on 25 k-points, at a smearing of 0.15 eV, with a search for lower electronic states, extrapolated to no smearing. In those the program solves a few k-points and interpolates to the rest, which isn't its default, and the search's trials take a coarser mesh. The other cells' meshes are about as dense. The other methods are such single points on r²SCAN's lowest structures, scaled to their own volume of Ru: PBEsol (510 eV, lengths × 0.9954) and RPBE (510 eV, lengths × 1.0116). Neighbours are an element's atoms up to 1.25 times as far as its nearest. A segregation energy is a form's energy less that of the guest's lowest form in the perfect crystal, so a negative one means that the interface binds it. Whether the guest would dissolve or precipitate isn't tested.", "known_errors": "In our tests on 6 cases at interfaces, twice the area moved the lowest segregation energy by 0.04 eV on average (8% of the mean size, and at most 0.11 eV), and the change in the work of separation by 0.07 eV on average (8% of the mean size, and at most 0.18 eV). Harder searches on other potentials found a form over 0.05 eV lower, in the bulk or at the interface, in none of 20 random cases, and on the faces in 4 of 20. None of those tests had a compound wire or SiO2. ", "lab_check": "Too few measurements could be compared to pass or fail our segregation energies at interfaces. Against the only one, a loosely measured enthalpy at Al's interface with Al₂O₃, r²SCAN bound the guest too weakly, by 57% of the measured size.", "clean_interface": {"method": "r²SCAN", "surface_cells_of_wire_and_partner": [16, 13], "angle_between_their_shortest_lattice_vectors_deg": 13.9, "wire_strain_percent": 0, "partner_principal_strains_percent": [2.2, 2.2], "wire_thickness_A": 12.3, "partner_thickness_A": 10.0, "wire_atoms_in_a_full_layer": 16, "wire_atoms_added_at_the_interface": 0, "wires_outer_layers": [{"atoms": 16, "spacing_from_the_partners_first_layer_A": 1.81}], "pairs_across_the_interface": {"Ru-N": {"shortest_A": 1.97, "within_2.6_A": {"pairs_per_nm2": 18.7, "mean_A": 2.11}}, "Ru-Ta": {"shortest_A": 2.98, "within_3.79_A": {"pairs_per_nm2": 35.5, "mean_A": 3.43}}}, "work_of_separation_J_m2": 3.05, "work_of_parting_one_layer_within_the_wire_J_m2": 5.81, "found_by": "learned potentials' searches over translations and the number of the wire's atoms, with the lowest forms relaxed in r²SCAN. The orientation and termination were chosen, and the interface was kept sharp."}, "in_the_perfect_crystal": [{"form": "interstitial", "r²SCAN": {"nearest_site_of_the_clean_cell_A": 1.49, "guest_to_neighbours_A": {"Ru": [1.87, 1.9, 1.91, 1.91]}, "guest_Voronoi_volume_A3": 9.8, "largest_move_of_the_host_A": 0.38, "guest_Bader_charge_e": -0.98}}, {"form": "in place of Ru", "r²SCAN": {"site_without_the_guest": {"neighbours": "12 Ru at a mean 2.67 Å", "Voronoi_volume_A3": 13.5}, "guest_off_that_site_A": 1.0, "guest_to_neighbours_A": {"Ru": [1.97, 1.97, 1.97]}, "guest_Voronoi_volume_A3": 13.0, "largest_move_of_the_host_A": 0.05, "guest_Bader_charge_e": -0.89, "above_the_lowest_eV": 0.29}}], "at_the_interface": [{"form": "in place of Ru, 1.8 Å from the plane", "such_places_per_nm2": 2.96, "r²SCAN": {"site_without_the_guest": {"neighbours": "1 N at a mean 2.17 Å and 9 Ru at a mean 2.65 Å", "Voronoi_volume_A3": 12.7}, "guest_off_that_site_A": 0.84, "guest_to_neighbours_A": {"Ru": [1.97, 1.98, 1.98]}, "guest_Voronoi_volume_A3": 12.5, "largest_move_of_the_host_A": 0.23, "guest_Bader_charge_e": -0.89, "segregation_energy_eV": -2.1}}, {"form": "in place of Ru, 1.8 Å from the plane", "such_places_per_nm2": 2.96, "r²SCAN": {"site_without_the_guest": {"neighbours": "1 N at a mean 2.12 Å and 9 Ru at a mean 2.69 Å", "Voronoi_volume_A3": 12.8}, "guest_off_that_site_A": 0.92, "guest_to_neighbours_A": {"Ru": [1.98, 1.98, 1.99]}, "guest_Voronoi_volume_A3": 12.7, "largest_move_of_the_host_A": 0.17, "guest_Bader_charge_e": -0.89, "segregation_energy_eV": -1.9}}, {"form": "in place of Ru, 1.8 Å from the plane (the tightest site)", "such_places_per_nm2": 2.96, "r²SCAN": {"site_without_the_guest": {"neighbours": "2 N at a mean 2.23 Å, 9 Ru at a mean 2.69 Å and 3 Ta at a mean 3.49 Å", "Voronoi_volume_A3": 12.6}, "guest_off_that_site_A": 0.96, "guest_to_neighbours_A": {"Ru": [1.98, 1.98, 1.98]}, "guest_Voronoi_volume_A3": 12.6, "largest_move_of_the_host_A": 0.15, "guest_Bader_charge_e": -0.89, "segregation_energy_eV": -1.61}}, {"form": "in place of Ru, 1.8 Å from the plane", "such_places_per_nm2": 2.96, "r²SCAN": {"site_without_the_guest": {"neighbours": "1 N at a mean 1.99 Å and 9 Ru at a mean 2.66 Å", "Voronoi_volume_A3": 12.8}, "guest_off_that_site_A": 0.88, "guest_to_neighbours_A": {"Ru": [1.97, 1.98, 1.99]}, "guest_Voronoi_volume_A3": 12.5, "largest_move_of_the_host_A": 0.3, "guest_Bader_charge_e": -0.89, "segregation_energy_eV": -1.23}}, {"form": "in place of Ru, 1.8 Å from the plane", "such_places_per_nm2": 2.96, "r²SCAN": {"site_without_the_guest": {"neighbours": "1 N at a mean 2.00 Å and 9 Ru at a mean 2.66 Å", "Voronoi_volume_A3": 12.8}, "guest_off_that_site_A": 0.88, "guest_to_neighbours_A": {"Ru": [1.97, 1.98, 1.99]}, "guest_Voronoi_volume_A3": 12.5, "largest_move_of_the_host_A": 0.27, "guest_Bader_charge_e": -0.89, "segregation_energy_eV": -0.99}}, {"form": "interstitial, 1.3 Å from the plane", "such_places_per_nm2": 2.96, "r²SCAN": {"nearest_site_of_the_clean_cell_A": 1.49, "guest_to_neighbours_A": {"Ru": [1.92, 1.93, 1.95, 1.96], "N": [2.48]}, "guest_Voronoi_volume_A3": 10.2, "largest_move_of_the_host_A": 0.48, "guest_Bader_charge_e": -0.97, "segregation_energy_eV": -0.58}}, {"form": "in place of Ru, 1.9 Å from the plane (the roomiest site)", "such_places_per_nm2": 2.96, "r²SCAN": {"site_without_the_guest": {"neighbours": "12 Ru at a mean 2.67 Å", "Voronoi_volume_A3": 13.5}, "guest_off_that_site_A": 1.11, "guest_to_neighbours_A": {"Ru": [1.96, 1.96, 1.96]}, "guest_Voronoi_volume_A3": 13.0, "largest_move_of_the_host_A": 0.12, "guest_Bader_charge_e": -0.89, "segregation_energy_eV": 0.07}}], "lowest_form": {"segregation_energy_eV": {"r²SCAN": -2.1, "PBEsol": -2.07, "RPBE": -2.14}, "agreement": "The methods agree on the sign. In r²SCAN, PBEsol and RPBE the interface binds the guest. They span 0.07 eV, or 3% of the largest."}, "cohesion": {"method": "The cell is parted between its two materials by 13 Å of vacuum, with a dipole correction, and relaxed. The change in the work of separation is the guest's energy on the faces less that in its lowest form at the interface (Rice and Wang's measure), so a positive one strengthens it and a negative one embrittles it. This is ideal brittle parting, with no plasticity, and it matters only as far as the guest gathers there. r²SCAN relaxed 5 forms on the faces, all but one from the potential. The two materials stay joined at the cell's second interface.", "lab_check": "This sort missed its lab check, of the sign of a guest's effect on adhesion. With the guest in the lowest form that counted on either face, r²SCAN (in some cases r²SCAN+rVV10) had the right sign in 12 of 13 cases where it lowers a measured adhesion, and in 6 of 11 where it raises one (3 of 11 before we found values on oxides' faces unsound, and stopped counting them). With the guest kept on the wire's face those were 9 of 13 and 9 of 11. Most of the measurements are loose, and a bare face can be far more reactive than a real one.", "doubts": ["Some of these results are doubtful; see the notes after them."], "with_the_guest_on_the_face_of_the_wire": {"form": "added, 1.1 Å beyond the outermost plane of the face of Ru", "r²SCAN": {"guest_to_neighbours_A": {"Ru": [1.98, 1.99, 1.99]}, "largest_move_of_the_host_A": 0.12, "guest_Bader_charge_e": -0.92, "change_in_work_function_eV": 0.04, "segregation_energy_eV": -4.26}, "change_in_work_of_separation_eV_per_guest": {"r²SCAN": -2.15, "PBEsol": -2.34, "RPBE": -2.06}, "at_this_coverage": {"r²SCAN": {"J_m2": -0.34, "percent_of_the_clean_work": -11.1}}, "agreement": "The methods agree on the sign. In r²SCAN, PBEsol and RPBE it lowers the work of this parting, which isn't the easiest. They span 0.28 eV, or 12% of the largest."}, "with_the_guest_on_the_face_of_the_other_material": {"form": "added, on an atom of Ta that has come out through the N layer of the face of TaN", "r²SCAN": {"guest_to_neighbours_A": {"Ta": [1.72]}, "largest_move_of_the_host_A": 0.15, "guest_Bader_charge_e": -0.94, "change_in_work_function_eV": 1.94, "segregation_energy_eV": -4.84}, "change_in_work_of_separation_eV_per_guest": {"r²SCAN": -2.74, "PBEsol": -2.73, "RPBE": -2.97}, "at_this_coverage": {"r²SCAN": {"J_m2": -0.43, "percent_of_the_clean_work": -14.2}}, "agreement": "The methods agree on the sign. In r²SCAN, PBEsol and RPBE it lowers the work of separation of the interface. They span 0.24 eV, or 8% of the largest."}, "notes_on_the_results": {"doubts": ["Relaxed again without the guest, the host of the form on the TaN ends in another form, 0.57 eV below the clean parted cell in r²SCAN. The guest's energies there count from that host. If it takes that form only once the guest has gone, they're too high by as much.", "So its faces are metastable, and the value of a guest that disturbs them is unsure by up to about 0.5 eV."]}}, "structure": {"about": "The lowest form at the interface, relaxed in r²SCAN, in Å, from the guest outwards. The interface is normal to z.", "cell": [[10.817, 0.0, 0.0], [-5.409, 9.368, 0.0], [-5.409, 3.123, 22.328]], "atoms": "O 0.00 0.00 0.00; Ru 1.39 -0.78 -1.16; Ru -1.41 -0.78 -1.16; Ru -0.01 1.62 -1.14; Ru 1.29 -2.38 0.87; Ru 1.46 2.34 0.90; Ru -2.73 0.11 0.97; Ru -1.36 2.44 0.94; Ru 2.79 0.01 0.94; Ru -1.45 -2.43 0.88; N -1.47 0.43 2.60; N 1.55 1.15 2.59; N 0.69 -1.78 2.66; Ru -0.03 0.02 -3.34; Ru -0.01 -3.11 -1.24; Ru 2.70 1.58 -1.21; Ru -2.72 1.57 -1.20; Ta -0.14 1.61 3.78; Ta -0.96 -1.23 3.81; N -2.20 -2.46 2.70; Ru 1.33 -2.31 -3.34; Ru 2.68 0.02 -3.33; N -0.57 3.33 2.62; Ru 1.32 2.36 -3.32; Ru 4.04 -0.76 -1.21; Ru -1.39 -2.32 -3.34; Ru 2.71 -3.10 -1.25; Ru -2.72 -3.10 -1.23; Ru -1.38 2.37 -3.31; Ru -2.73 0.02 -3.33; Ru -4.06 -0.77 -1.21; Ta 1.94 -0.54 3.81; Ru -1.36 3.92 -1.19; Ru 1.32 3.93 -1.23; N 3.59 -1.04 2.61; Ru 4.01 -2.29 0.88; Ru -4.00 2.43 0.81; Ru 0.02 4.67 0.92; Ru -4.05 -2.37 0.89; Ta -3.05 0.88 3.86; N -4.30 -0.29 2.62; N -3.51 2.57 2.73; Ta 1.14 -3.42 3.86; Ta 2.75 2.34 3.86; Ru -5.35 0.05 0.85; N 2.39 4.06 2.71; N -1.36 0.41 5.32; N 2.77 -3.96 2.71; Ru -2.74 4.79 0.81; N 0.72 -1.73 5.32; N 1.53 1.13 5.31; Ru 1.30 -0.74 -5.49; Ru -0.05 1.59 -5.47; Ru -1.40 -0.75 -5.49; Ru 4.03 -2.31 -3.37; Ru -0.03 -4.66 -3.38; Ru 4.03 2.37 -3.37; Ru -5.42 1.58 -1.26; Ru -4.08 3.93 -1.27; Ru -4.09 2.37 -3.37; Ta -3.89 -1.99 3.84; Ta -2.21 3.76 3.86; Ta -1.80 -4.13 3.86; Ta 0.69 4.51 3.84; Ta 4.03 -2.71 3.84; N -2.20 -2.46 5.33; N -0.54 3.28 5.32; Ru 2.65 1.60 -5.50; Ru 2.67 -4.65 -3.36; Ru -0.06 -3.09 -5.53; Ru 5.39 -3.10 -1.20; Ru 5.38 0.02 -3.35; Ru -2.75 1.59 -5.50; N 3.63 -1.03 5.31; N -4.29 -0.32 5.32; Ru 4.01 -0.74 -5.49; Ru 2.65 -3.08 -5.52; N -3.45 2.56 5.35; Ta -0.94 -1.27 6.72; Ta -0.11 1.61 6.73; N 5.68 -3.20 2.55; Ta 1.97 -0.55 6.72; Ta -5.97 0.16 3.83; Ru -6.68 2.31 0.80; Ta -5.14 3.05 3.85; N 2.80 -3.91 5.33; N -6.41 1.90 2.73; Ru -5.44 4.70 0.78; Ta -3.02 0.88 6.74; Ru -0.08 0.04 -7.60; Ta 1.14 -3.43 6.73; Ta 2.79 2.33 6.74; N -5.53 4.75 2.76; Ru 5.37 -4.65 -3.36; Ru 5.36 1.59 -5.52; Ru 1.30 -5.43 -5.53; Ru 6.73 -2.32 -3.36; Ru -6.77 3.92 -1.28; Ta -3.86 -1.99 6.73; Ta -2.19 3.76 6.74; Ru 2.64 0.03 -7.61; Ru 1.28 2.37 -7.60; Ru 1.28 -2.30 -7.65; Ru -1.42 2.39 -7.60; Ru -2.78 0.03 -7.61; Ru -1.44 -2.32 -7.64; Ta 0.71 4.49 6.73; Ru 5.35 -3.09 -5.50; N -1.34 0.40 8.15; Ta 4.05 -2.71 6.73; N 0.74 -1.74 8.12; N 1.55 1.13 8.15; N 5.70 -3.19 5.30; N -6.37 1.85 5.34; Ru 4.00 -5.44 -5.49; Ru 6.71 -0.76 -5.49; N -2.18 -2.47 8.13; N -0.52 3.28 8.15; Ru 3.98 -2.29 -7.65; Ru 4.01 2.37 -7.65; Ru -0.07 -4.65 -7.67; Ta -5.94 0.17 6.73; Ta -5.11 3.05 6.73; N 3.65 -1.03 8.15; Ru -4.13 2.38 -7.65; N -5.52 4.74 5.35; N -3.43 2.55 8.13; N -4.26 -0.32 8.15; Ru 2.63 -4.62 -7.64; Ru 5.35 0.03 -7.65; Ru -8.12 4.61 0.80; Ta -0.90 -1.27 9.63; Ru -0.09 1.60 -9.64; Ru 1.32 -0.68 -9.67; Ta -0.09 1.60 9.65; Ru -1.38 -0.79 -9.68; Ta 2.00 -0.54 9.62; Ru 8.08 -4.66 -3.36; Ta -2.99 0.86 9.62; N -2.59 5.45 8.13; Ru 2.63 1.68 -9.68; Ru -2.77 1.53 -9.67; Ru -0.06 -3.09 -9.73; Ru 6.70 -5.44 -5.50; Ru 8.05 -3.10 -5.51; Ru 5.33 -4.64 -7.61; Ru 6.68 -2.31 -7.65; N 5.71 -3.20 8.15; N -6.35 1.84 8.13; Ru 3.99 -0.64 -9.72; Ta -2.17 3.74 9.63; Ta -3.84 -2.01 9.62; Ru 2.57 -3.04 -9.79; Ta 0.72 4.49 9.62; N -8.46 4.02 5.34; Ta 4.07 -2.71 9.62; N -5.51 4.73 8.11; N 0.79 -1.80 10.75; N -1.37 0.35 10.87; N 1.63 1.12 10.87; Ta -7.19 5.22 6.73; Ru 1.25 -5.44 -9.73; N -2.15 -2.49 10.76; Ta -5.09 3.03 9.60; Ru 5.38 1.62 -9.79; Ta -5.90 0.16 9.62; N -0.53 3.33 10.87; Ru 5.22 -3.11 -9.72; N 3.66 -1.02 10.86; N -3.47 2.55 10.75; N -4.24 -0.33 10.86; Ru 3.89 -5.45 -9.68; Ru 6.75 -0.81 -9.72; Ru 8.04 -4.65 -7.65; Ta -4.23 5.92 9.60; Ru 9.41 -5.44 -5.53; N -2.60 5.43 10.76; N -8.44 4.02 8.13; N -6.33 1.86 10.76; Ta -8.02 2.34 9.63; Ru 6.59 -5.41 -9.67; N -5.50 4.73 10.70; Ru 8.01 -3.14 -9.79; Ta -7.17 5.22 9.60; N -8.40 4.06 10.75; Ru 9.37 -5.40 -9.73; N -10.51 6.16 10.86"}, "run_times": ["relaxations with the learned potential PET-MAD, which propose the guest's sites, 4 runs (96 to 187 atoms): 58 to 530 s each on 16 vCPUs (AMD EPYC, Intel Xeon).", "r²SCAN relaxation, 4 runs (96 to 97 atoms): 108 to 380 s each on 8 vCPUs (AMD EPYC).", "r²SCAN single point, with a search for lower electronic states, in the DFT code (96 atoms): 428 s on 16 vCPUs (AMD EPYC).", "r²SCAN single point, with a search for lower electronic states, in the DFT code, 3 runs (97 to 188 atoms): 39 to 270 s each on one H100.", "r²SCAN single point, with a search for lower electronic states, in the DFT code, 12 runs (96 to 188 atoms): 32 to 362 s each on one H200.", "PBEsol stresses of the perfect crystal, for its lattice, in the DFT code (2 atoms): 13 s on 16 vCPUs (AMD EPYC).", "PBEsol single point, with a search for lower electronic states, in the DFT code, 2 runs (96 to 97 atoms): 361 to 550 s each on 8 vCPUs (AMD EPYC).", "RPBE stresses of the perfect crystal, for its lattice, in the DFT code (2 atoms): 13 s on 16 vCPUs (AMD EPYC).", "RPBE single point, with a search for lower electronic states, in the DFT code, 2 runs (96 to 97 atoms): 391 to 549 s each on 8 vCPUs (AMD EPYC).", "r²SCAN relaxation, 12 runs (187 to 188 atoms): 492 to 1,826 s each on 16 vCPUs (AMD EPYC, Intel Xeon).", "PBEsol single point, with a search for lower electronic states, in the DFT code, 5 runs (187 to 188 atoms): 48 to 81 s each on one H200.", "RPBE single point, with a search for lower electronic states, in the DFT code, 5 runs (187 to 188 atoms): 54 to 94 s each on one H200.", "r²SCAN relaxation, 4 runs (187 to 188 atoms): 22 to 33 s each on one H200.", "r²SCAN relaxation (188 atoms): 43 s on one H100.", "PBEsol single point, with a search for lower electronic states, in the DFT code, 2 runs (187 to 188 atoms): 69 to 117 s each on one H100.", "RPBE single point, with a search for lower electronic states, in the DFT code, 2 runs (187 to 188 atoms): 85 to 104 s each on one H100."]}